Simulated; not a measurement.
{"formula": "RbIrIO6", "space_group": "P312", "property": "magnetic ground state among collinear orders", "method": {"name": "r²SCAN", "program": "The DFT code, and the DFT code for spin–orbit coupling, in r²SCAN's locally collinear form", "known_error": "On insulators without a U in our tests, it told rightly whether a magnet has a net moment or is an antiferromagnet in 124 of 135, missed measured ordered moments by 0.4 μB on average, and gave an order to 9 of 22 that really have none. Its competing phases and elements may have used any of our builds. Put on one zero, their energies agreed within 0.13 meV per atom in nine of ten, but about one magnetic run in fifty ended in another state."}, "notes": ["The moments are spins alone, and a site's is that within a sphere whose radius is about 0.4 of its atom's shortest bond. That holds only a third to three quarters of a 4d or 5d ion's spin.", "The values with spin–orbit coupling rest on a further run, with no atom moved and the spins started along c. All the others leave it out.", "The magnetic orders were compared without spin–orbit coupling, which is strong on Ir, and can change which is lowest."], "caution": "Some of these results are doubtful; see the notes after them.", "structure": {"cell": {"a": 5.224, "c": 6.368}, "sites": [["Rb", "1a", 0, 0, 0], ["Ir", "1d", "1/3", "2/3", 0.5], ["I", "1f", "2/3", "1/3", 0.5], ["O", "6l", 0.3793, 0.0085, 0.6687]], "relaxed_in": "r²SCAN", "starting_structure": "a calculated one, made by putting other elements into a structure from the Materials Project or the Crystallography Open Database and relaxing it with the learned potential PET-OMat"}, "values": {"magnetic_order": "ferromagnetic", "kind_of_order_is_decided_in_this_method": false, "net_moment_μB_per_formula_unit": 1.0, "magnetisation_T": 0.077, "site_moments_μB": {"Ir": 0.44, "O": [0.13, 0.01]}, "with_spin_orbit": {"sizes_of_spin_moments_μB": {"Ir": 0.4}, "net_spin_moment_μB_per_formula_unit": 0.9}, "without_it_on_the_same_k_points": {"sizes_of_spin_moments_μB": {"Ir": 0.45}, "net_spin_moment_μB_per_formula_unit": 1.0}, "list_of_orders_from_another_structure_or_filling": [{"order": "spins opposed in none of the Ir–Ir pairs at 5.19 Å and all at 6.37 Å", "energy_meV_per_magnetic_atom": -0.1}, {"order": "parallel spins", "energy_meV_per_magnetic_atom": 0}, {"order": "spins opposed in half of the Ir–Ir pairs at 5.19 Å and none at 6.37 Å", "energy_meV_per_magnetic_atom": 3.8}, {"order": "spins opposed in all of the Ir–Ir pairs at 5.19 Å and all at 6.37 Å", "energy_meV_per_magnetic_atom": 9.3}]}, "ground_state": {"method": "r²SCAN", "program": "The DFT code, and the DFT code for spin–orbit coupling, in r²SCAN's locally collinear form", "energy_above_hull_meV_per_atom": 62}, "notes_on_the_results": {"notes": ["By their coarse meshes of k-points, the list's energies can be several meV off.", "The runs in the list of orders had another structure, spin state or filling of the orbitals than the ground state, so their energies don't measure the coupling of its spins.", "The magnetic order is undecided, since the lowest states are too close to rank with confidence. One of them has opposed spins and no net moment, and the values are for another.", "No state is clearly lower than this one, of those found from 13 collinear starts. The list's distances and energies, per Ir, are from rougher runs with fewer k-points, on one structure close to the final one. With the two compared states relaxed and with the full k-points, the best other state lies 0.1 meV per Ir lower. That is so slight that parallel spins are shown by convention. In the rougher runs, an opposed order at +3.8 meV per Ir has a gap in r²SCAN that is 0.15 eV wider than parallel spins'. The list leaves out further states, from +9.4 up.", "Parallel spins gain 78 meV per Ir on leaving the crystal's symmetry, under which the electrons share a degenerate level's orbitals equally. That comes from filling some of those orbitals rather than others, together with the distortion, and mostly from the filling if the atoms hardly move.", "A distortion to a lower symmetry strains the crystal by up to 1.8% and shifts atoms by up to 0.06 Å, which is averaged out in the structure that is given. Before that averaging, Ir has 6 O (2 at 1.94, 2 at 2.01 and 2 at 2.03 Å).", "Without a U, the gap in r²SCAN of a compound with moments on an open d shell can be several times too narrow.", "The two runs' gaps are 0.39 eV with the coupling and 0.43 eV without it. The gap with the coupling is given as it stands, so its difference from the ground state's own gap includes the change of PAW data. The spins' common axis was held where it started, and another may be lower in energy.", "With spin–orbit coupling, Ir's spin density can point many ways within each atom, and r²SCAN has no unique form for that. The run with it takes the locally collinear form, which follows the spin's direction at each point. The gap and Ir's spin can depend strongly on that choice, and on the code. The projected form, which is the DFT code's default and takes only the spin along one axis, tends to give narrower gaps, and the multicollinear form wider ones. None is known to be the most accurate.", "The integral of the spin density's size, whatever its direction, is 1.07 μB per formula unit with the coupling and 1.09 without it."]}}